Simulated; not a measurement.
{"formula": "(NH4)2In2B2P4O16(OH)2", "space_group": "P-1", "property": "refractive index and optical absorption", "method": {"name": "r²SCAN by independent particles, moved to HSE06's gap, without excitons, local fields, phonons or spin–orbit coupling", "program": "dft", "known_error": "In our tests on 54 crystals with direct gaps over 1.2 eV, it missed the refractive index measured below the gap by 3% on average, while Abbe numbers were about a quarter too high, and absorption near the edge was often only half the measured."}, "notes": ["The onsets share the error of HSE06's gap. In our tests on 19 crystals other than halides to which it gave over 6 eV, HSE06 missed the measured gap, mostly an edge of absorption, by 0.65 eV on average, and was usually too narrow.", "The remaining notes are on the crystal's structure and ground state.", "The gap in r²SCAN is typically 20 to 30% too narrow, by our tests."], "structure": {"cell": {"a": 5.313, "b": 8.48, "c": 8.444, "alpha": 87.18, "beta": 80.7, "gamma": 86.42}, "sites": [["N", "2i", 0.2165, 0.3447, 0.1088], ["H", "2i", 0.1052, 0.8806, 0.5324], ["H", "2i", 0.0688, 0.2829, 0.0814], ["H", "2i", 0.1463, 0.4517, 0.1544], ["H", "2i", 0.3447, 0.3624, 0.0057], ["H", "2i", 0.3058, 0.282, 0.193], ["In", "2i", 0.2218, 0.8181, 0.21], ["B", "2i", 0.3934, 0.7244, 0.5675], ["P", "2i", 0.2819, 0.932, 0.8109], ["P", "2i", 0.301, 0.4165, 0.6892], ["O", "2i", 0.044, 0.985, 0.7348], ["O", "2i", 0.0499, 0.3603, 0.7791], ["O", "2i", 0.2294, 0.8128, 0.4662], ["O", "2i", 0.2018, 0.8233, 0.9593], ["O", "2i", 0.2478, 0.5955, 0.6542], ["O", "2i", 0.3688, 0.3327, 0.5273], ["O", "2i", 0.4288, 0.0683, 0.8481], ["O", "2i", 0.4643, 0.8296, 0.6846], ["O", "2i", 0.4819, 0.6083, 0.212]], "relaxed_in": "r²SCAN", "starting_structure": "a measured one from the Crystallography Open Database"}, "values": {"refractive_index_at_long_wavelengths": 1.59, "electronic_permittivity": 2.53, "refractive_index_at_589_nm": 1.6, "refractive_index_at_589_nm_by_polarisation": {"at 39° from b": 1.59, "at 29° from c": 1.6, "at 45° from a": 1.61}, "birefringence_at_long_wavelengths": 0.02, "birefringence_at_589_nm": 0.02, "abbe_number": 79, "onset_of_direct_absorption_at_1_per_μm_eV": 7.02, "onset_above_band_gap_eV": 0.7, "onset_of_direct_absorption_at_10_per_μm_eV": 7.71, "direct_absorption_at_589_nm_per_μm": 0, "efficiency_of_an_ideal_solar_cell_0.5_μm_thick_by_direct_absorption_percent": 0.0}, "ground_state": {"method": "r²SCAN", "program": "dft", "energy_above_hull_meV_per_atom": 0, "magnetic_order": "none"}, "notes_on_the_results": {"notes": ["Every transition is moved up by 1.21 eV, which makes the least direct gap 6.39 eV, as in HSE06. The band gap in HSE06 is 6.32 eV, and without phonons nothing is absorbed between the two.", "The transition across r²SCAN's least direct gap, at Γ, is weak: its Kane energy 2|p|²/m is 0.09 eV, as a mean over polarisations. That is summed over the 2 transitions within about 0.03 eV of the lowest. The first transition at that point whose mean Kane energy is 1 eV or more lies 1.38 eV higher.", "Direct absorption that is under 1 per μm, but can still matter in a thick piece, begins at the least direct gap of 6.39 eV.", "Some polarisation reaches 1 per μm at 6.88 eV, and at 7.20 eV all of them do, a spread of 0.32 eV. The first polarisation lies at 20° from b and the last at 29° from c, 78° apart.", "Up to 13 eV, the mean ε₂, smoothed by 0.1 eV, has peaks of 1.0 at 8.4 eV and 2.9 at 12.2 eV."]}, "run_times": {"this_property": ["HSE06 single point with band energies (38 atoms, 18 k-points, bands at 7 k-points): 44 s on 16 vCPUs (AMD EPYC).", "r²SCAN single point with independent-particle optics, 2 runs (38 atoms, 48 k-points): 14 s (1 k-point for the optics, 62 empty bands) and 4.7 min (92 empty bands, k·p interpolation between the k-points) on 16 vCPUs (AMD EPYC).", "Together these used 90 vCPU-minutes."]}}